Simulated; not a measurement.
{"formula": "CaAg6F8", "space_group": "R-3", "property": "vacancy", "of": {"defect": "F vacancy", "charge": 0}, "method": {"name": "r²SCAN supercell, relaxed in a fixed cell", "program": "dft", "known_error": "In 25 pure metals the vacancy's energy was 0.3 eV from the measured one on average and up to 1.1 eV off, and five vacancies other than O's in compounds with a gap were 0.2 to 1.1 eV too low; no alloy or metallic compound was checked, and of magnetic compounds only two oxides, whose O vacancies were 0.3 and 0.9 eV too high."}, "notes": ["Only the neutral defect was calculated, though in a crystal with a gap a charged one may cost less.", "An element's sites are numbered in the order in which the structure lists them.", "The remaining notes are on the crystal's structure and ground state.", "r²SCAN puts Cu's and Ag's filled d levels too high, so such a compound's gap is typically 1 to 2 eV too narrow, and can close."], "structure": {"cell": {"a": 9.761, "c": 7.941}, "sites": [["Ag", "18f", -0.006, 0.2221, 0.3642], ["Ca", "3a", 0, 0, 0], ["F", "6c", 0, 0, 0.3049], ["F", "18f", 0.0472, 0.8031, 0.1074]], "relaxed_in": "r²SCAN", "starting_structure": "a calculated one from the Alexandria database"}, "values": {"formation_energy_with_its_atom_put_in_its_element_eV": null, "element_as": null, "change_of_net_moment_muB": null}, "ground_state": {"method": "r²SCAN", "program": "dft", "energy_above_hull_meV_per_atom": 63, "magnetic_order": "none"}, "notes_on_the_results": {"notes": ["Its energy isn't settled. Of the 56 atoms over 5.0 Å away, it moves 36 by more than the 0.5 Å that is allowed. The largest such move is F's 1.58 Å, so the supercell may be too small for it, or the crystal unstable. The crystal itself has a lower form, into which the defect lets it relax. With the atom put back, the supercell of 90 atoms relaxes to 14 meV per atom under the crystal, or 1.27 eV in all. There Ag has moved furthest, by 1.90 Å, and to within 0.1 Å the space group is P1. In a supercell of 90 atoms that repeats every 11.6 Å, the calculation gave 2.29 eV for the vacancy on F1, against F₂ molecules. The vacancy is set against the supercell relaxed without it, which lies 1.27 eV under the undistorted crystal. The cell's net moment changed by 0.84 μB. A lone vacancy's energy in this crystal may be very different, so nothing here counts as a value. A learned potential (PET-OMat) finds the crystal itself ready to distort, as DFT does, so DFT started from the undistorted crystal. Other minima weren't looked for, and one may be lower."]}, "run_times": {"this_property": ["The learned potential PET-OMat, relaxations of a supercell with a vacancy (89 atoms, 2 defect positions): 3.7 min on 16 vCPUs (Intel Xeon).", "r²SCAN relaxation in a fixed cell, 4 runs (8 k-points): from 69 s (89 atoms, spin-polarised, 2 steps) to 3.2 min (89 atoms, 19 steps) on 16 vCPUs (AMD EPYC), summing to 9.8 min.", "r²SCAN single point, 6 runs: from 69 s (89 atoms, 8 k-points, spin-polarised) to 4.3 min (89 atoms, 3×3×3 k-mesh, spin-polarised) on 16 vCPUs (AMD EPYC), summing to 11 min.", "r²SCAN single point, 2 runs (15 atoms): 9 s (48 k-points) and 21 s (162 k-points) on 4 vCPUs (AMD EPYC).", "Together these used 6.6 vCPU-hours.", "Its runs, timed or not, include those on the perfect crystal, but not any shared ones behind its element's energy."]}}